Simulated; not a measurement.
{"formula": "YMg3Cu8", "space_group": "R3m", "property": "optical response and colour of a metal", "method": {"name": "r²SCAN", "program": "dft", "known_error": "In our tests on 21 metals, its reflectance near 633 nm missed the measured one by 4 percentage points in the median, but by 19 to 28 in copper, TiN and AuAl₂, and in an earlier test by 38 in VN."}, "notes": ["The spectrum is that of independent particles, without local fields or spin–orbit coupling. The free electrons' damping isn't calculated, but taken as 0.1 eV. The transitions between bands are smeared by 0.1 eV, and their lifetimes, which would smooth peaks and dips, are left out.", "A reflectance is a flat surface's at normal incidence, and the colour is that of its mirror reflection in daylight. They and ε are means over polarisations. The film is free-standing and has that mean ε, and the sunlight is AM1.5G. The sphere is far smaller than the wavelength, and a value for a range is a mean over photon energy.", "r²SCAN puts the filled d bands of Cu too high, so any transitions from them begin too low, in a true metal by some tenths of an eV.", "The lowest plasmon is taken as the first energy at which ε₁ rises through zero with an ε₂ under 2, or under 5 if that zero is sharp. The strongest peak of energy loss can lie far higher. Over 8 eV ε₁ often grazes zero, so the plasmon can be many eV wide, and another zero could have counted. Its energy hasn't been tested against measurement."], "structure": {"cell": {"a": 4.975, "c": 24.713}, "sites": [["Y", "3a", 0, 0, 0], ["Mg", "3a", 0, 0, 0.1283], ["Mg", "3a", 0, 0, 0.4968], ["Mg", "3a", 0, 0, 0.6163], ["Cu", "3a", 0, 0, 0.3107], ["Cu", "3a", 0, 0, 0.8118], ["Cu", "9b", 0.1668, 0.8332, 0.3967], ["Cu", "9b", 0.1674, 0.8326, 0.8936]], "relaxed_in": "r²SCAN", "starting_structure": "a calculated one from the Alexandria database"}, "values": {"unscreened_plasma_energy_of_free_electrons_eV": 4.4, "least_unscreened_plasma_energy_over_polarisations_eV": 3.93, "polarisation_of_plasmon_and_onset": "along c", "lowest_plasmon_eV": 11.98, "interband_onset_eV": null, "reflectance_percent": {"450 nm": 53, "550 nm": 69, "633 nm": 72, "650 nm": 73}, "permittivity_at_633_nm": {"ε1": -13, "ε2": 12}, "interband_ε2": {"0.5 eV": 158, "0.75 eV": 59, "1 eV": 39, "1.25 eV": 27, "1.5 eV": 18, "2 eV": 11, "3 eV": 9.4, "5 eV": 5.0}, "plasmonic_quality_−ε1/ε2_at_633_nm": 1.1, "colour_CIELAB": {"L*": 86, "a*": 0, "b*": 13, "C*": 13}, "sunlight_absorbed_by_an_opaque_piece_percent": 26, "daylight_through_a_10_nm_film_percent": 36, "width_of_hyperbolic_range_eV": 0.0, "absorption_of_a_small_sphere_in_water_um2_per_um3": {"400 to 700 nm": 23, "700 to 1350 nm": 3.0}, "mean_interband_ε2_from_800_to_2500_nm": 49}, "ground_state": {"method": "r²SCAN", "program": "dft", "energy_above_hull_meV_per_atom": 11, "magnetic_order": "none"}, "notes_on_the_results": {"notes": ["The free electrons' plasma energy is 4.40 eV (3.9 across c and 5.2 along c). The plasmon is given for light polarised along c, where the crystal conducts best. With the transitions between bands, the lowest plasmon lies at 11.98 eV, where that polarisation's ε₁ rises through zero and ε₂, with the free electrons' part, is 1.1.", "For light polarised along c, the ε₂ of the transitions between bands is already over 1 at 0.3 eV, the lowest energy that is looked at, so no onset is given. A clear window, in which it stays under 1 just above the plasmon, is looked for only where the plasmon lies under 5 eV.", "At 633 nm, depending on the polarisation, it reflects 71% across c and 74% along c, a contrast of 2 points by the unrounded values.", "The absorption of a small sphere of it in water has no strong, clear peak between 0.5 and 5 eV, but rises to 104 μm² per μm³ by 5 eV. The sphere's plasmon needs ε₁ near −3.5 and a small ε₂."]}, "run_times": {"this_property": ["r²SCAN single point with independent-particle optics (12 atoms, 392 k-points, 158 bands, k·p interpolation between the k-points): 2.2 min on 4 vCPUs (AMD EPYC)."]}}